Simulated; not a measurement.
{"formula": "C21H12OS2", "space_group": "P2/c", "property": "electric field gradients and quadrupole couplings", "method": {"name": "r²SCAN+rVV10", "program": "dft", "known_error": "In our tests on 74 crystals, 83 quadrupole couplings of various elements lay typically 10% from the measured ones, and within 25% four times in five, though small ones can be far off."}, "notes": ["The gradients are for atoms at rest. Vzz is the tensor's principal value of largest size. A coupling is the size of eQVzz/h, for the isotope's tabulated quadrupole moment Q (Stone, IAEA, INDC(NDS)-0833, 2021). A site's number counts its element's sites in the structure's order.", "Our tests had no ²H. Where water or a CH₃, NH₃ or NH₄ group turns, a measured coupling is an average, and can be far smaller."], "caution": "The crystal's structure or ground state is in some doubt; see the notes after the results.", "values": {"sites": {"C1": {"Vzz_1e21_V_per_m2": 4.42, "asymmetry": 0.09}, "C2": {"Vzz_1e21_V_per_m2": -1.93, "asymmetry": 0.04}, "C3": {"Vzz_1e21_V_per_m2": 1.27, "asymmetry": 0.37}, "C4": {"Vzz_1e21_V_per_m2": 2.22, "asymmetry": 0.09}, "C5": {"Vzz_1e21_V_per_m2": -1.89, "asymmetry": 0.45}, "C6": {"Vzz_1e21_V_per_m2": 2.55, "asymmetry": 0.51}, "C7": {"Vzz_1e21_V_per_m2": 2.5, "asymmetry": 0.25}, "C8": {"Vzz_1e21_V_per_m2": 2.75, "asymmetry": 0.16}, "C9": {"Vzz_1e21_V_per_m2": 3.14, "asymmetry": 0.08}, "C10": {"Vzz_1e21_V_per_m2": 3.01, "asymmetry": 0.16}, "C11": {"Vzz_1e21_V_per_m2": 2.71, "asymmetry": 0.19}, "H1": {"Vzz_1e21_V_per_m2": 2.95, "asymmetry": 0.06, "isotope": "2H", "quadrupole_coupling_size_MHz": 0.204, "highest_NQR_line_MHz": 0.156}, "H2": {"Vzz_1e21_V_per_m2": 2.85, "asymmetry": 0.07, "isotope": "2H", "quadrupole_coupling_size_MHz": 0.197, "highest_NQR_line_MHz": 0.151}, "H3": {"Vzz_1e21_V_per_m2": 2.85, "asymmetry": 0.07, "isotope": "2H", "quadrupole_coupling_size_MHz": 0.197, "highest_NQR_line_MHz": 0.151}, "H4": {"Vzz_1e21_V_per_m2": 2.84, "asymmetry": 0.06, "isotope": "2H", "quadrupole_coupling_size_MHz": 0.197, "highest_NQR_line_MHz": 0.15}, "H5": {"Vzz_1e21_V_per_m2": 2.91, "asymmetry": 0.05, "isotope": "2H", "quadrupole_coupling_size_MHz": 0.201, "highest_NQR_line_MHz": 0.154}, "H6": {"Vzz_1e21_V_per_m2": 2.89, "asymmetry": 0.07, "isotope": "2H", "quadrupole_coupling_size_MHz": 0.2, "highest_NQR_line_MHz": 0.153}, "O": {"Vzz_1e21_V_per_m2": -17.3, "asymmetry": 0.24, "Vzz_axis": "at 90° to its shortest bond (to C)", "isotope": "17O", "quadrupole_coupling_size_MHz": 10.7, "highest_NQR_line_MHz": 3.19}, "S": {"Vzz_1e21_V_per_m2": 16.2, "asymmetry": 0.39, "isotope": "33S", "quadrupole_coupling_size_MHz": 27.2, "highest_NQR_line_MHz": 13.9}}}, "structure": {"cell": {"a": 16.841, "b": 6.348, "c": 6.853, "beta": 91.31}, "sites": [["C", "2e", 0, 0.1642, 0.25], ["C", "4g", 0.0419, 0.1861, 0.727], ["C", "4g", 0.068, 0.0216, 0.2136], ["C", "4g", 0.1486, 0.0421, 0.172], ["C", "4g", 0.1845, 0.1523, 0.6502], ["C", "4g", 0.2661, 0.1998, 0.6012], ["C", "4g", 0.2865, 0.3917, 0.5134], ["C", "4g", 0.3267, 0.0531, 0.6404], ["C", "4g", 0.3646, 0.436, 0.4673], ["C", "4g", 0.4045, 0.0978, 0.5935], ["C", "4g", 0.4241, 0.2889, 0.507], ["H", "4g", 0.1791, 0.1905, 0.1538], ["H", "4g", 0.2405, 0.506, 0.4775], ["H", "4g", 0.3129, 0.0951, 0.2106], ["H", "4g", 0.3785, 0.4151, 0.8983], ["H", "4g", 0.4504, -0.0175, 0.6261], ["H", "4g", 0.4851, 0.323, 0.4709], ["O", "2e", 0, 0.3561, 0.25], ["S", "4g", 0.1173, 0.3568, 0.6861]], "relaxed_in": "r²SCAN+rVV10", "starting_structure": "a measured one from the Crystallography Open Database"}, "ground_state": {"method": "r²SCAN+rVV10", "program": "dft", "energy_above_hull_meV_per_atom": 214, "magnetic_order": "none"}, "notes_on_the_results": {"notes": ["By Löwdin's projections, O's p orbital along the axis of Vzz holds 1.84 electrons, and the two across it 1.44 each on average. These counts move charge from anions to cations, so they compare only between sites with like neighbours, and to about 0.03 electron. In our tests such counts followed large changes of a gradient, but not always those of about 10%.", "The remaining notes are on the crystal's structure and ground state.", "Its volume ends 7% smaller than in the measured structure from which it began. The calculation leaves out thermal and zero-point expansion.", "In our tests on crystals of molecules, so narrow a gap in r²SCAN+rVV10 was typically 25 to 40% narrower than HSE06's, which may itself be too narrow."]}, "run_times": {"this_property": ["r²SCAN+rVV10 single point with electric field gradients (72 atoms, 60 k-points): 31 s on 16 vCPUs (Intel Xeon).", "r²SCAN+rVV10 single point (72 atoms, 60 k-points): 27 s on 16 vCPUs (AMD EPYC).", "Together these used 15 vCPU-minutes."]}}